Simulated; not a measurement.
{"formula": "AgCuNpCl6", "space_group": "P-31c", "property": "relaxed structure and formation energy", "method": {"name": "r²SCAN+U+rVV10 (U = 3 eV on Cu)", "program": "dft", "known_error": "On oxides, oxysalts and halides of mono- and divalent Cu in our tests, each left out of the fit of its elements' energies, it missed measured formation enthalpies by 0.02 eV per atom on average."}, "notes": ["A learned potential took the relaxation's first steps, and DFT finished it. No distortion of lower symmetry was looked for, except any that an order of spins or orbitals brings, so the crystal may be unstable against one.", "The values with spin–orbit coupling rest on a further run, with no atom moved and the spins started along c. All the others leave it out. With Pa to Cm we haven't tested the coupling's effect on the formation energy against measurement, and it can differ much between functionals and between programs.", "The hull is built from a list of measured and predicted phases of these elements, in the same method. Most of those were relaxed by a learned potential and then loosely by DFT, which in a few left the potential's cell as it was.", "The energies of the metals with a U, and of O₂, F₂ and Cl₂, each have a shift that is fitted to measured formation enthalpies.", "The formation energy is relative to fcc Ag, Cu's fitted energy, α-Np and Cl₂'s fitted energy.", "Our list of phases has no other structure of this formula, so none was compared.", "A partly filled 5f shell has several states in r²SCAN, and a calculation can end in one that is up to 0.1 eV per atom above the lowest, with another gap and another ranking of the magnetic orders.", "The moments on neptunium are the spins alone, without the orbital moment, which opposes the spin and is usually as large or larger. The real moments on neptunium, and their order, may be quite different, or they may vanish.", "Neptunium has no stable isotope, so this crystal is radioactive.", "r²SCAN+U+rVV10 can choose the wrong magnetic order, or give one to a crystal that really has none."], "caution": "Some of these results are doubtful; see the notes after them.", "values": {"formation_energy_eV_per_atom": -1.461, "energy_above_hull_meV_per_atom": 16, "band_gap_eV": 0.93, "gap_is_direct": true, "least_direct_gap_eV": 0.93, "density_g_per_cm3": 4.76, "volume_Å3_per_atom": 24.09, "magnetic_order": "ferromagnetic", "kind_of_order_is_decided_in_this_method": false, "net_moment_μB_per_formula_unit": 3.0, "formation_energy_with_spin_orbit_eV_per_atom": -1.456, "band_gap_with_spin_orbit_eV": 0.89, "dimensions_of_bonding": 3, "is_polar": false, "nearest_neighbours_Å": {"Cu–Cl": 2.54, "Np–Cl": 2.62, "Ag–Cl": 2.7}, "neighbours": {"Ag": "6 Cl at 2.70 Å [AgCl₆ octahedron]", "Cu": "6 Cl at 2.54 Å [CuCl₆ octahedron]", "Np": "6 Cl at 2.62 Å [NpCl₆ octahedron]", "Cl": "1 Cu at 2.54 Å, 1 Np at 2.62 Å and 1 Ag at 2.70 Å"}, "shortest_distances_of_other_pairs_Å": {"Cu–Np": 3.7}, "lowest_mixture_of_other_formulas": [{"formula": "NpCl3", "space_group": "P6_3/m", "share_of_atoms": 0.444, "formation_energy_eV_per_atom": -2.449, "structure_is_from": "the Materials Project"}, {"formula": "CuCl2", "space_group": "C2/m", "share_of_atoms": 0.333, "formation_energy_eV_per_atom": -0.754, "structure_is_from": "the Materials Project"}, {"formula": "AgCl", "space_group": "Fm-3m", "share_of_atoms": 0.222, "formation_energy_eV_per_atom": -0.617, "structure_is_from": "the Materials Project"}], "energy_above_that_mixture_meV_per_atom": 16}, "structure": {"cell": {"a": 6.412, "c": 12.179}, "sites": [["Ag", "2b", 0, 0, 0], ["Cu", "2c", "1/3", "2/3", 0.25], ["Np", "2d", "2/3", "1/3", 0.25], ["Cl", "12i", 0.0102, 0.3504, 0.1274]], "relaxed_in": "r²SCAN+U+rVV10 (U = 3 eV on Cu)", "before_relaxation": {"source": "a calculated one from the Alexandria database", "space_group": "P-31c", "cell": {"a": 6.502, "c": 12.501}, "sites": [["Ag", "2b", 0, 0, 0], ["Cu", "2c", "1/3", "2/3", 0.25], ["Np", "2d", "2/3", "1/3", 0.25], ["Cl", "12i", 0.0114, 0.3525, 0.1307]]}}, "notes_on_the_results": {"notes": ["The lowest orders that were compared lie within 1 meV per magnetic atom of each other, so in this method the crystal would order only below about 10 K, if at all, unless other pairs of spins couple more strongly.", "Through its 6 Cl, Ag shares corners with 6 Cu and 6 Np. Through its 6 Cl, Cu shares edges with 3 Np, and corners with 6 Ag. Through its 6 Cl, Np shares edges with 3 Cu, and corners with 6 Ag.", "The magnetic order is undecided, since the lowest states are too close to rank with confidence.", "Occupations of the d shells' natural orbitals, out of 1 for each spin, with U = 3 eV on Cu: Cu, 0.99 × 5 in both spins.", "The band gap is direct, at Γ. Both edges of the gap belong to the majority spin. r²SCAN puts the filled 5f levels of neptunium too high and the empty ones too low, so the real gap may be much wider than r²SCAN's, as it was by 1.5 to 2 eV in our tests of three dioxides."]}, "run_times": {"relaxation_and_ground_state": ["The learned potential PET-OMat, first guess at the structure, which DFT may not use (18 atoms): 10 s on 4 vCPUs (AMD EPYC).", "r²SCAN+U+rVV10 single point, 4 runs (18 atoms, 32 k-points): from 60 s to 2.5 min (both of those: spin-polarised, light settings) on 4 vCPUs (Intel Xeon), summing to 7.0 min.", "r²SCAN+U+rVV10 single point, 8 runs (spin-polarised): from 21 s (18 atoms, 108 k-points) to 3.1 min (18 atoms, 256 k-points) on 16 vCPUs, summing to 11 min.", "r²SCAN+U+rVV10 relaxation, 2 runs (18 atoms, spin-polarised): 2.4 min (48 k-points, 5 steps) and 4.8 min (256 k-points, 2 steps) on 16 vCPUs (Intel Xeon).", "r²SCAN+U+rVV10 single point with band energies, 3 runs (18 atoms, spin-polarised): from 39 s (32 k-points, bands at 14 k-points) to 71 s (108 k-points, bands at 14 k-points) on 16 vCPUs (Intel Xeon), summing to 2.9 min.", "r²SCAN+U+rVV10+SOC single point with band energies (18 atoms, 32 k-points, bands at 14 k-points): 3.4 min on 16 vCPUs (Intel Xeon).", "Together these used 7.0 vCPU-hours."]}}